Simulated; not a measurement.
{"formula": "Ag2In2Te3Se", "space_group": "C2", "property": "Seebeck coefficient against doping and temperature", "of": {"carriers": "holes"}, "method": {"name": "Boltzmann equation at a constant relaxation time, on r²SCAN's bands with spin–orbit coupling and without rVV10", "program": "The DFT code and BoltzTraP2 26.3.1", "known_error": "In our tests on 18 doped crystals with gaps under 1 eV in r²SCAN, it missed 76 measured coefficients by 24 μV/K in the median, and nine in ten by under 100."}, "notes": ["BoltzTraP2 interpolated the bands from 279 k-points that symmetry leaves distinct, and misses further points near the edges by about 2 meV.", "The undoped values hang on the gap, and the coefficient above all on the assumption that electrons and holes have the same relaxation time. At 300 K they hold only for a perfect crystal, since a real one's defects can outnumber so few carriers.", "Each mass is that of one parabolic band with as many holes and the same conductivity or Seebeck coefficient. Those are of the holes alone, and count the undoped crystal's own among them.", "The values without an axis are for grains of all orientations side by side. In so low a symmetry the axes are the conductivity's principal ones, which are found anew at each doping and temperature.", "While one sign of carrier conducts, the coefficient depends on how the relaxation time changes with energy, and not on its length. The second set of values has scattering in proportion to the density of states, which in doped crystals missed measurements by more, nearly always falling short, and sometimes had the wrong sign.", "The highest power factor is sought among the dopings of 10¹⁷ to 10²¹ per cm³ that give the coefficient the carriers' own sign, and leave the Fermi level within 0.5 eV of the gap.", "Doping only moves the Fermi level in the static crystal's bands, which is crude at 10²¹ per cm³. Phonon drag and polarons are left out, and whether the crystal can be so doped or so heated isn't calculated.", "The remaining notes are on the crystal's structure and ground state.", "r²SCAN+rVV10 puts Cu's and Ag's filled d levels too high, so such a compound's gap is typically 0.6 to 1.1 eV too narrow, and can close.", "With spin–orbit coupling a gap in r²SCAN+rVV10 is usually too narrow, so it needn't be nearer the real one than the gap without."], "caution": "Some of these results are doubtful; see the notes after them.", "values": {"net_doping_per_cm3": [1e+18, 1e+19, 1e+20, 1e+21], "seebeck_coefficient_microvolt_per_K": {"300 K": [419, 241, 111, 36], "600 K": [373, 361, 189, 71], "900 K": [-106, 336, 245, 102]}, "seebeck_coefficient_with_scattering_by_density_of_states_microvolt_per_K": {"300 K": [292, 125, 54, 1], "600 K": [-332, 194, 104, 10], "900 K": [-231, -237, 117, 25]}, "seebeck_coefficient_by_axis_microvolt_per_K": {"best conducting": {"300 K": [389, 216, 106, 37], "600 K": [380, 349, 184, 74], "900 K": [-92, 339, 243, 105]}, "second": {"300 K": [451, 264, 113, 35], "600 K": [377, 369, 190, 70], "900 K": [-106, 339, 246, 100]}, "third": {"300 K": [445, 261, 115, 34], "600 K": [358, 369, 192, 70], "900 K": [-122, 330, 248, 100]}}, "conductivity_over_relaxation_time_1e18_per_ohm_m_s": {"300 K": [0.057, 0.52, 4.4, 32], "600 K": [0.055, 0.44, 4.1, 30], "900 K": [0.31, 0.44, 3.7, 28]}, "conductivity_over_relaxation_time_by_axis_1e18_per_ohm_m_s": {"best conducting": {"300 K": [0.084, 0.72, 5.2, 37], "600 K": [0.067, 0.54, 4.8, 35], "900 K": [0.34, 0.52, 4.3, 33]}, "second": {"300 K": [0.044, 0.44, 4.2, 30], "600 K": [0.051, 0.41, 3.9, 29], "900 K": [0.29, 0.41, 3.5, 27]}, "third": {"300 K": [0.041, 0.4, 3.8, 28], "600 K": [0.047, 0.37, 3.5, 27], "900 K": [0.29, 0.38, 3.2, 25]}}, "undoped_seebeck_coefficient_microvolt_per_K": {"300 K": -505, "600 K": -257, "900 K": -173}, "undoped_seebeck_coefficient_with_scattering_by_density_of_states_microvolt_per_K": {"300 K": -650, "600 K": -317, "900 K": -206}, "undoped_seebeck_coefficient_by_axis_microvolt_per_K": {"best conducting": {"300 K": -443, "600 K": -242, "900 K": -164}, "second": {"300 K": -551, "600 K": -271, "900 K": -183}, "third": {"300 K": -536, "600 K": -259, "900 K": -174}}, "undoped_conductivity_over_relaxation_time_1e18_per_ohm_m_s": {"300 K": 0.00048, "600 K": 0.061, "900 K": 0.38}, "undoped_conductivity_over_relaxation_time_by_axis_1e18_per_ohm_m_s": {"best conducting": {"300 K": 0.00054, "600 K": 0.068, "900 K": 0.42}, "second": {"300 K": 0.00044, "600 K": 0.058, "900 K": 0.36}, "third": {"300 K": 0.00044, "600 K": 0.057, "900 K": 0.36}}, "undoped_carriers_of_each_sign_per_cm3": {"300 K": 1100000000000000.0, "600 K": 1.7e+17, "900 K": 1.3e+18}, "fermi_level_below_the_valence_band_top_eV": {"300 K": [-0.05, 0.01, 0.11, 0.35], "600 K": [-0.18, -0.06, 0.08, 0.33], "900 K": [-0.3, -0.17, 0.03, 0.31]}, "conductivity_mass_in_electron_masses": {"300 K": [0.5, 0.54, 0.64, 0.89], "600 K": [0.63, 0.64, 0.69, 0.93], "900 K": [0.73, 0.73, 0.77, 1.0]}, "seebeck_mass_in_electron_masses": {"300 K": [0.56, 0.63, 0.88, 1.2], "600 K": [0.82, 0.84, 0.94, 1.2], "900 K": [0.96, 0.97, 1.0, 1.2]}, "highest_power_factor_over_relaxation_time_1e10_W_per_m_K2_s": {"300 K": 5.4, "600 K": 17, "900 K": 30}, "doping_at_that_power_factor_per_cm3": {"300 K": 1e+20, "600 K": 3e+20, "900 K": 6e+20}, "seebeck_coefficient_at_that_power_factor_microvolt_per_K": {"300 K": 100, "600 K": 117, "900 K": 131}, "gap_of_these_bands_eV": 0.38}, "structure": {"cell": {"a": 13.973, "b": 6.412, "c": 6.362, "beta": 116.46}, "sites": [["Ag", "4c", 0.1181, 0, 0.8545], ["In", "4c", 0.1224, 0.4795, 0.381], ["Te", "2a", 0, 0.7389, 0], ["Te", "4c", 0.2502, 0.7359, 0.7578], ["Se", "2b", 0, 0.2462, 0.5]], "relaxed_in": "r²SCAN+rVV10", "starting_structure": "a calculated one from the Open Quantum Materials Database"}, "ground_state": {"method": "r²SCAN+rVV10", "program": "dft", "energy_above_hull_meV_per_atom": 6, "magnetic_order": "none"}, "notes_on_the_results": {"notes": ["The undoped crystal's own electrons and holes change the coefficient by 10 μV/K or more up to 10¹⁸ per cm³ at 600 K and up to 10¹⁹ at 900 K, and the second set's often at heavier doping and lower temperature too. Those values, of which some even have their sign reversed, hang on the gap, and on giving electrons and holes the same relaxation time. r²SCAN usually makes a gap too narrow. HSE06 gives these bands a gap of 0.79 eV.", "The bands have a gap of 0.38 eV, against a gap of 0.53 eV without spin–orbit coupling.", "Within 0.3 eV of their top, the valence bands have maxima at Γ (one valley) and at Γ (one valley, with one spin, 0.08 eV lower). Where the coupling parts the spins, a valley that is named for a point may lie beside it."]}, "run_times": {"this_property": ["r²SCAN single point, 2 runs (8 atoms): 12 s (36 k-points) and 19 s (147 k-points) on 4 vCPUs (AMD EPYC).", "r²SCAN single point with band energies (8 atoms, 96 k-points, bands at 141 k-points): 12 s on 16 vCPUs (AMD EPYC).", "r²SCAN single point with band energies (8 atoms, 96 k-points, bands at 5 k-points): 18 s on 4 vCPUs (AMD EPYC).", "r²SCAN+SOC single point with band energies, 4 runs (8 atoms, 75 k-points): from 34 s (bands at 41 k-points) to 65 s (bands at 99 k-points) on 16 vCPUs (AMD EPYC), summing to 3.2 min.", "BoltzTraP2, band interpolation and Boltzmann transport (8 atoms, 10 bands, 279 irreducible k-points): 12 s on 4 vCPUs (AMD EPYC).", "BoltzTraP2, band interpolation and search for valleys (8 atoms, 10 bands, 279 irreducible k-points): 11 s on 4 vCPUs (AMD EPYC).", "Together these used 59 vCPU-minutes."]}}